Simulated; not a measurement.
{"formula": "BaEuI2F2", "space_group": "P4mm", "property": "orbital make-up of the electronic states", "method": {"name": "r²SCAN+rVV10, with Löwdin's projections of the states", "program": "our DFT code", "known_error": "In our tests on 61 crystals, our DFT code and VASP agreed within 0.05 eV on a centre and 1 point on a share nine times in ten, but another choice of orbitals often changes a share by 10 to 60% of itself, and typically moves a centre by 0.1 eV, or by 0.3 for an early metal's d and 0.7 for a metal's p."}, "notes": ["Our DFT code projects the states on free atoms' orbitals, made orthogonal by Löwdin's method, and our own script averages over energy, so counts and shares are approximate.", "A shell's centre is the mean energy of the middle 80% of its filled states, over all its element's atoms, and its marks are the means around their 10% and 90% points. Its count includes its share of the bonds, so a formally empty shell has one too.", "What a shell has below the lowest energy that is counted, as in the 2s bands of N, O and F, is left out, so its count can be short.", "Energies are from the valence-band top, and states are counted down to −12 eV, or −17 for Ba 5p. A shell may have gaps between its marks, so its centre is a mean and needn't be a level. Weight in a distant band can pull a mark far out, and the centre too.", "The shares of the highest filled and the lowest empty state are means over any states that are degenerate with them. Those within 0.3 eV can differ, since a flatter band nearby can outweigh that state.", "The rest of the states lies in shells that aren't named, such as most elements' outer s, or in no orbital, as between the atoms. Most metals' empty p shells aren't projected on, so their neighbours' counts and shares take in part of that weight.", "The empty d shell of Ba is projected on for the shares, and not for the counts.", "The d shells of Ba and Eu are wide enough to take in part of the neighbours' states, so their weight in the filled states can be too high.", "These states are calculated without spin–orbit coupling, which would split Ba 5p, Eu 4f and I 5p.", "The remaining notes are on the crystal's structure and ground state.", "r²SCAN can make the volume of a compound of divalent Eu 5% too small.", "r²SCAN puts europium's filled 4f states too high, so the real gap may be much wider than r²SCAN's.", "With spin–orbit coupling a gap in r²SCAN+rVV10 is usually too narrow, so it needn't be nearer the real one than the gap without.", "r²SCAN+rVV10 can choose the wrong magnetic order, or give one to a crystal that really has none."], "caution": "The crystal's structure or ground state is in some doubt; see the notes after the results.", "structure": {"cell": {"a": 4.444, "c": 8.152}, "sites": [["Ba", "1a", 0, 0, 0], ["Eu", "1b", 0.5, 0.5, 0.33], ["I", "1a", 0, 0, 0.5032], ["I", "1b", 0.5, 0.5, 0.8128], ["F", "2c", 0.5, 0, 0.1759]], "relaxed_in": "r²SCAN+rVV10", "starting_structure": "a calculated one from the Open Quantum Materials Database"}, "values": {"filled_shells": {"Ba 5p": {"electrons_per_atom": 6.0, "centre_eV": -14.32, "lower_mark_eV": -14.9, "upper_mark_eV": -13.0}, "Eu 5d": {"electrons_per_atom": 0.8, "centre_eV": -5.49, "lower_mark_eV": -7.3, "upper_mark_eV": -3.3}, "Eu 4f": {"electrons_per_atom": 7.0, "centre_eV": -0.08, "lower_mark_eV": -0.1, "upper_mark_eV": 0.0}, "I 5p": {"electrons_per_atom": 5.5, "centre_eV": -4.01, "lower_mark_eV": -5.0, "upper_mark_eV": -3.2}, "F 2p": {"electrons_per_atom": 5.6, "centre_eV": -7.01, "lower_mark_eV": -7.4, "upper_mark_eV": -6.5}}, "shares_within_0.3_eV_of_the_valence_band_top_percent": {"Eu 4f": 99}, "shares_within_0.3_eV_of_the_conduction_band_bottom_percent": {"Ba 5d": 43, "Eu 5d": 22, "F 2p": 1, "I 5p": 1, "Eu 4f": 1, "the rest": 32}, "shares_of_the_highest_filled_state_percent": {"Eu 4f": 99, "F 2p": 1, "Eu 5d": 1}, "shares_of_the_lowest_empty_state_percent": {"Ba 5d": 53, "Eu 5d": 22, "Eu 4f": 2, "the rest": 23}, "other_spins_edge_below_the_valence_band_top_eV": 3.01, "other_spins_edge_above_the_conduction_band_bottom_eV": 0.08, "top_and_bottom_have_opposite_spins": false}, "ground_state": {"method": "r²SCAN+rVV10", "program": "our DFT code", "energy_above_hull_meV_per_atom": 23, "magnetic_order": "ferromagnetic", "kind_of_order_is_decided_in_this_method": false}, "notes_on_the_results": {"notes": ["The highest energy at which Ba 5p holds most of the states is −14.22 eV, with no empty range between that and the next filled states.", "The remaining notes are on the crystal's structure and ground state.", "The crystal's strongest bonds, judged by their lengths, formed layers before its relaxation, and now form a three-dimensional network.", "The magnetic order is undecided, since the lowest states are too close to rank with confidence.", "The gap depends on the order: in r²SCAN+rVV10 and on the same k-points, another state, with opposed spins and no net moment, has a gap that is 0.08 eV wider."]}, "run_times": {"this_property": ["Our DFT code, r²SCAN+rVV10 single point with density of states, 2 runs (6 atoms, 108 k-points, 1,183-point k-mesh for the density of states, spin-polarised): 41 to 51 s each on 16 vCPUs (Intel Xeon).", "Of these, the runs added for the analysis of the shells (methods run: r²SCAN+rVV10) used 11 vCPU-minutes.", "Of these, the runs added for the analysis of the band edges (methods run: r²SCAN+rVV10) used 14 vCPU-minutes.", "A calculation may also rest on runs that weren't added for it."]}}